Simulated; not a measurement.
{"formula": "Ba3In(BO3)3", "space_group": "R-3", "property": "relaxed structure and formation energy", "method": {"name": "r²SCAN", "program": "dft", "known_error": "On oxides and halides in our tests, it missed measured formation enthalpies by 0.07 eV per atom and volumes by 1% on average. Its competing phases and elements may have used any of our builds. Put on one zero, their energies agreed within 0.13 meV per atom in nine of ten, but about one magnetic run in fifty ended in another state."}, "notes": ["A learned potential took the relaxation's first steps, and DFT finished it. No distortion of lower symmetry was looked for, except any that an order of spins or orbitals brings, so the crystal may be unstable against one.", "The hull is built from a list of measured and predicted phases of these elements, in the same method. Most of those were relaxed by a learned potential and then loosely by DFT, which in a few left the potential's cell as it was.", "A label such as In1 counts that element's sites, in the structure's order.", "Our list of phases has no other structure of this formula, so none was compared.", "The gap in r²SCAN is typically 20 to 30% too narrow, by our tests."], "values": {"formation_energy_eV_per_atom": -2.834, "energy_above_hull_meV_per_atom": 0, "cohesive_energy_eV_per_atom": 6.12, "band_gap_eV": 4.36, "gap_is_direct": false, "least_direct_gap_eV": 4.51, "density_g_per_cm3": 5.27, "volume_Å3_per_atom": 13.85, "magnetic_order": "none", "dimensions_of_bonding": 3, "is_polar": false, "nearest_neighbours_Å": {"B–O": 1.37, "In–O": 2.16, "Ba–O": 2.68}, "neighbours": {"Ba": "9 O at 2.68 to 2.94 Å", "In1": "6 O at 2.20 Å [InO₆ octahedron, angles 86 to 94°]", "In2": "6 O at 2.16 Å [InO₆ octahedron, angles 85 to 95°]", "B": "3 O (1 at 1.37 and 2 at 1.39 Å)", "O1": "1 B at 1.37 Å and 4 Ba at 2.68 to 2.92 Å", "O2": "1 B at 1.39 Å, 1 In at 2.20 Å (B–O–In 115°) and 2 Ba at 2.71 and 2.88 Å", "O3": "1 B at 1.39 Å, 1 In at 2.16 Å (B–O–In 133°) and 3 Ba (1 at 2.83, 1 at 2.85 and 1 at 2.94 Å)"}, "shortest_distances_of_other_pairs_Å": {"Ba–B": 3.04, "Ba–In": 3.57, "Ba–Ba": 3.96}, "lowest_mixture_of_other_formulas": [{"formula": "Ba3(BO3)2", "space_group": "C2/c", "share_of_atoms": 0.516, "formation_energy_eV_per_atom": -3.026, "structure_is_from": "our own calculations"}, {"formula": "BaB2O4", "space_group": "P2_1/c", "share_of_atoms": 0.328, "formation_energy_eV_per_atom": -2.903, "structure_is_from": "our own calculations"}, {"formula": "In2O3", "space_group": "Ia-3", "share_of_atoms": 0.156, "formation_energy_eV_per_atom": -1.851, "structure_is_from": "the Materials Project"}], "energy_above_that_mixture_meV_per_atom": -32}, "structure": {"cell": {"a": 12.781, "c": 9.401}, "sites": [["Ba", "18f", 0.0388, 0.4701, 0.3055], ["In", "3a", 0, 0, 0], ["In", "3b", 0, 0, 0.5], ["B", "18f", 0.0553, 0.1864, 0.235], ["O", "18f", 0.0114, 0.2579, 0.1866], ["O", "18f", 0.032, 0.8834, 0.1451], ["O", "18f", 0.0496, 0.1621, 0.3799]], "relaxed_in": "r²SCAN", "before_relaxation": {"source": "a calculated one from the Materials Project", "space_group": "R-3", "cell": {"a": 12.823, "c": 9.429}, "sites": [["Ba", "18f", 0.0386, 0.4702, 0.3054], ["In", "3a", 0, 0, 0], ["In", "3b", 0, 0, 0.5], ["B", "18f", 0.0557, 0.1858, 0.2351], ["O", "18f", 0.0125, 0.2577, 0.1865], ["O", "18f", 0.0309, 0.8834, 0.1455], ["O", "18f", 0.0501, 0.1619, 0.3799]]}}, "notes_on_the_results": {"notes": ["Through its 9 O, Ba shares faces with 2 Ba and 1 In, edges with 5 Ba and 3 B, and corners with 4 Ba, 2 In and 3 B. Through its 6 O, In1 shares corners with 12 Ba and 6 B. Through its 6 O, In2 shares faces with 6 Ba, and corners with 6 B. Through its 3 O, B shares edges with 3 Ba, and corners with 3 Ba and 2 In.", "The formation energy is relative to bcc Ba, tetragonal In, α-rhombohedral B and O₂ molecules.", "The BaB₂O₄ in the mixture lies 8 meV per atom below a measured form, which is in space group R3c (COD 2015570).", "The relaxed crystal is itself among the listed phases, one from the Materials Project, and the Materials Project or the COD lists a sample in its space group.", "No moments survive from a start with parallel spins.", "The band gap is indirect, from a point near k = (0.3, 0.7, 0.2) to Γ. The least direct gap lies at Γ. Here k is in the reciprocal axes of the conventional cell."]}, "run_times": {"relaxation_and_ground_state": ["The learned potential PET-MAD, first guess at the structure, which DFT may not use (32 atoms): 13 s on 4 vCPUs (AMD EPYC).", "r²SCAN single point, 2 runs (32 atoms): 9 s (3×3×3 k-mesh, spin-polarised) and 9 s (100 k-points) on 16 vCPUs (AMD EPYC).", "r²SCAN relaxation (32 atoms, 3×3×3 k-mesh, 5 steps): 9 s on 16 vCPUs (AMD EPYC).", "r²SCAN single point with band energies, 3 runs (32 atoms, 3×3×3 k-mesh): from 7 s (bands at 22 k-points) to 13 s (bands at 48 k-points) on 16 vCPUs (AMD EPYC), summing to 27 s.", "Together these used 15 vCPU-minutes."]}}